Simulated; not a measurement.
{"property": "core-level binding energies and their shifts (XPS)", "surface": "bare Mo(110)", "species": "pyridine (pyridine), adsorbed whole. Its N is bonded to 1 Mo of the surface; 3 of its C are each bonded to 1 Mo of the surface; 1 of its C is bonded to 2 Mo of the surface.", "structure_from": "r²SCAN+rVV10 in our DFT code relaxed it, after a search with a learned potential. It's the lowest structure found in which the adsorbate stays whole, and its reactions, which may lead lower, weren't searched for. In that functional it lies at -3.17 eV from the clean slab and the free adsorbate.", "series": ["Core levels after adsorption of aromatic rings on bare Mo(110), changing the ring", "Core levels after adsorption of pyridine on the close-packed faces of bare metals, changing the metal", "Core levels after adsorption of pyridine on the metals, nitrides and oxides that meet in selective deposition, changing the surface"], "slab": "The slab was cut from the bulk crystal, with 4 atomic layers. The lowest 2 are held at the bulk's places. Here its cell has 64 Mo, 5 C, N and 5 H in all, on 1.12 nm², which makes 0.89 of the added species per nm².", "definition": "A binding energy is the energy that takes one electron out of that atom's core shell, with the other electrons relaxed and the nuclei held, as in the main line of an X-ray photoelectron spectrum (XPS). It counts from the Fermi level. For a shift from a gas, the clean face's work function is added. A shift is this line less the other, so that a positive one is a higher binding energy. Its initial-state part is the change in the depth of the shell's Kohn–Sham level without a hole, and its final-state part is the rest, which is negative where the hole is better screened. Satellites, multiplets and vibrations are left out.", "method": "Plane-wave PAW DFT in VASP 6.6.1, in r²SCAN, RPBE and PBEsol, all on that one structure, with a cutoff of 450 eV, real-space projectors, Gaussian smearing of 0.15 eV, a Γ-centred 3×3 mesh, and the Coulomb kernel cut off across the vacuum. The PAW files are Mo_sv, C, N_GW and H. Each energy is the difference of two self-consistent total energies, with and without the hole (ΔSCF). The hole is spherical and has no spin, and the rest of the core is frozen. The runs have no spin. The electron goes to the Fermi level. Our own classical correction, for a charge and its mirror image with the calculated dipole, takes out the repulsion of the hole's periodic images. Charges are Bader's, from critic2, and count the hole's own. They're only a rough guide to a shift, since a hole makes its atom's basin swell, and the border between two atoms of one element moves easily. So a species' gain of Bader electrons overstates what the hole draws from the slab, most of all where its atom is bonded to the surface. A bond here is a distance within about 0.4 Å of the sum of two covalent radii.", "scale": "The calculation gives only differences, so each functional is made to match one measured line of each element, which no shift depends on: N 1s at 405.52 eV in NH3 gas (as given by Jana and Herbert, 2023); C 1s at 290.84 eV in CH4 gas (as given by Wang and Chong, 2025); Mo 3d5/2 at 227.9 eV from the Fermi level in molybdenum (as given by the X-Ray Data Booklet).", "known_errors": "Our lab check was on faces of metals, clean and with atoms or small molecules. r²SCAN missed 19 measured shifts of the substrate's own top atoms by 0.07 eV on average, or 20% of their mean size (RPBE by 0.06 eV and PBEsol by 0.06 eV), and by 0.1 at most, and had the right sign in 15 of the 15 of 0.2 eV or more. It missed 34 binding energies by 0.20 eV on average, or 0.05% (RPBE by 0.26 eV and PBEsol by 0.27 eV), and by 0.7 at most. In a change of those from one species or surface to another it missed by 0.29 eV, or 23% of the changes' mean size. That met our own marks. It had no case like this one, with such a species on this sort of substrate, so these values' errors may be larger. On the molecules by which we chose the PAW files, r²SCAN's shifts differed on average from those of all-electron PySCF, whose whole core relaxes, by 0.04 eV for N (1%; 8 molecules; 0.02 eV in the final-state part alone), 0.05 eV for C (1%; 10 molecules; 0.03 eV in the final-state part alone) and 0.17 eV for Mo (3%; 4 molecules; 0.04 eV in the final-state part alone). In tests on Al, Cu or Ru, a line moved by 0.02 eV on average and 0.07 at most with the holes twice as far apart, at the same coverage (6 holes, in PBEsol); by 0.01 eV on average and 0.02 at most with a finer k-mesh (6 holes, in PBEsol); by 0.04 eV on average and 0.14 at most with a cutoff of 600 eV and exact projectors (6 holes, in r²SCAN). At the top of a tall species the holes' distance moved one by 0.11 eV. No thicker slab of a metal was tested. No shift of a surface species from a free molecule was checked against measurements, and such a one also has the error of the face's vacuum level. The lines are for this coverage, and include the field of the species in the other cells. In three PBEsol tests outside metals, a quarter of the coverage moved a line by 0.14 to 0.37 eV, or 14 to 27% of the species' change to the vacuum level. A line also depends on its structure: bonds 0.02 Å shorter moved one molecule's Hf 4f by 0.22 eV.", "substrate": {"about": "Its own lines are of a hole in a supercell of 64 atoms of the bulk crystal, at the slab's calculated lattice. The scales' crystals have lattices of their own, so even a pure metal's line can differ a little from the one that sets its scale.", "binding_energy_eV": {"Mo 3d5/2": {"r²SCAN": 227.9, "RPBE": 227.9, "PBEsol": 227.9}}, "clean_face's_work_function_eV": {"r²SCAN": 4.63, "RPBE": 4.45, "PBEsol": 4.74}, "work_function_with_the_species_in_r²SCAN_eV": 4.06}, "lines": [{"line": "N 1s", "atom": "N1", "which_is": "N in pyridine, bonded to 2 C, and to Mo of the surface", "atoms_like_it_with_itself": 1, "bond_lengths_ang": {"C": [1.38, 1.41], "surface Mo": [2.08]}, "height_over_the_clean_face's_outermost_heavy_atom_ang": 2.1, "binding_energy_eV": {"r²SCAN": 398.03, "RPBE": 398.04, "PBEsol": 398.18}, "shifts": [{"from": "free pyridine's N bonded to 2 C", "eV": {"r²SCAN": -1.92, "RPBE": -2.0, "PBEsol": -1.76}, "initial-state_part_in_r²SCAN_eV": 1.39, "final-state_part_in_r²SCAN_eV": -3.31}], "in_r²SCAN": {"bader_charge_without_and_with_the_hole_e": [-1.25, -1.22], "species'_gain_of_bader_electrons_with_the_hole": 0.85, "correction_for_the_hole's_images_already_included_eV": 0.0}}, {"line": "C 1s", "atom": "C2", "which_is": "C in pyridine, bonded to H, N and C, and to 2 Mo of the surface", "atoms_like_it_with_itself": 1, "bond_lengths_ang": {"H": [1.11], "N": [1.41], "C": [1.45], "surface Mo": [2.45, 2.54]}, "height_over_the_clean_face's_outermost_heavy_atom_ang": 1.9, "binding_energy_eV": {"r²SCAN": 285.12, "RPBE": 285.13, "PBEsol": 285.24}, "shifts": [{"from": "free pyridine's C bonded to H, N and C", "eV": {"r²SCAN": -1.59, "RPBE": -1.64, "PBEsol": -1.41}, "initial-state_part_in_r²SCAN_eV": 1.58, "final-state_part_in_r²SCAN_eV": -3.17}], "in_r²SCAN": {"bader_charge_without_and_with_the_hole_e": [0.12, -0.86], "species'_gain_of_bader_electrons_with_the_hole": 0.81, "correction_for_the_hole's_images_already_included_eV": 0.0}}, {"line": "C 1s", "atom": "C3", "which_is": "C in pyridine, bonded to H and 2 C, and to Mo of the surface", "atoms_like_it_with_itself": 2, "bond_lengths_ang": {"H": [1.08], "C": [1.43, 1.45], "surface Mo": [2.2]}, "height_over_the_clean_face's_outermost_heavy_atom_ang": 2.3, "binding_energy_eV": {"r²SCAN": 283.98, "RPBE": 284.0, "PBEsol": 284.09}, "shifts": [{"from": "free pyridine's C bonded to H and 2 C (the mean of 2 such atoms, at 290.70 eV in r²SCAN)", "eV": {"r²SCAN": -2.09, "RPBE": -2.18, "PBEsol": -1.98}, "initial-state_part_in_r²SCAN_eV": 0.9, "final-state_part_in_r²SCAN_eV": -2.99}], "in_r²SCAN": {"bader_charge_without_and_with_the_hole_e": [-0.14, -1.28], "species'_gain_of_bader_electrons_with_the_hole": 0.85, "correction_for_the_hole's_images_already_included_eV": 0.0}}, {"line": "C 1s", "atom": "C4", "which_is": "C in pyridine, bonded to H and 2 C, and to Mo of the surface", "atoms_like_it_with_itself": 1, "bond_lengths_ang": {"H": [1.09], "C": [1.43, 1.45], "surface Mo": [2.53]}, "height_over_the_clean_face's_outermost_heavy_atom_ang": 2.2, "binding_energy_eV": {"r²SCAN": 284.55, "RPBE": 284.55, "PBEsol": 284.65}, "shifts": [{"from": "free pyridine's C bonded to H and 2 C (the one at 291.01 eV in r²SCAN, 1.39 and 1.39 Å from its heavy neighbours)", "eV": {"r²SCAN": -1.83, "RPBE": -1.91, "PBEsol": -1.69}, "initial-state_part_in_r²SCAN_eV": 1.31, "final-state_part_in_r²SCAN_eV": -3.14}], "in_r²SCAN": {"bader_charge_without_and_with_the_hole_e": [-0.27, -1.25], "species'_gain_of_bader_electrons_with_the_hole": 0.83, "correction_for_the_hole's_images_already_included_eV": 0.0}}, {"line": "C 1s", "atom": "C5", "which_is": "C in pyridine, bonded to H, N and C", "atoms_like_it_with_itself": 1, "bond_lengths_ang": {"H": [1.09], "N": [1.38], "C": [1.44]}, "height_over_the_clean_face's_outermost_heavy_atom_ang": 2.2, "binding_energy_eV": {"r²SCAN": 285.14, "RPBE": 285.12, "PBEsol": 285.22}, "shifts": [{"from": "free pyridine's C bonded to H, N and C", "eV": {"r²SCAN": -1.56, "RPBE": -1.65, "PBEsol": -1.43}, "initial-state_part_in_r²SCAN_eV": 1.56, "final-state_part_in_r²SCAN_eV": -3.12}], "in_r²SCAN": {"bader_charge_without_and_with_the_hole_e": [0.26, -0.81], "species'_gain_of_bader_electrons_with_the_hole": 0.84, "correction_for_the_hole's_images_already_included_eV": 0.0}}, {"line": "Mo 3d5/2", "atom": "Mo6", "which_is": "surface Mo bonded to 10 Mo, and to 3 C of the species", "atoms_like_it_with_itself": 1, "bond_lengths_ang": {"Mo": "2.73 to 3.15", "species C": [2.2, 2.53, 2.54]}, "height_over_the_clean_face's_outermost_heavy_atom_ang": 0.1, "binding_energy_eV": {"r²SCAN": 227.77, "RPBE": 227.76, "PBEsol": 227.76}, "shifts": [{"from": "the substrate's own line", "eV": {"r²SCAN": -0.12, "RPBE": -0.14, "PBEsol": -0.13}, "initial-state_part_in_r²SCAN_eV": -0.04, "final-state_part_in_r²SCAN_eV": -0.08}], "in_r²SCAN": {"bader_charge_without_and_with_the_hole_e": [0.29, -0.17], "correction_for_the_hole's_images_already_included_eV": 0.0}}, {"line": "Mo 3d5/2", "atom": "Mo7", "which_is": "surface Mo bonded to 10 Mo, and to N of the species", "atoms_like_it_with_itself": 1, "bond_lengths_ang": {"Mo": "2.72 to 3.15", "species N": [2.08]}, "height_over_the_clean_face's_outermost_heavy_atom_ang": 0.1, "binding_energy_eV": {"r²SCAN": 227.96, "RPBE": 227.94, "PBEsol": 227.94}, "shifts": [{"from": "the substrate's own line", "eV": {"r²SCAN": 0.07, "RPBE": 0.04, "PBEsol": 0.04}, "initial-state_part_in_r²SCAN_eV": 0.17, "final-state_part_in_r²SCAN_eV": -0.1}], "in_r²SCAN": {"bader_charge_without_and_with_the_hole_e": [0.37, -0.08], "correction_for_the_hole's_images_already_included_eV": 0.0}}, {"line": "Mo 3d5/2", "atom": "Mo8", "which_is": "surface Mo bonded to 10 Mo, and to C of the species", "atoms_like_it_with_itself": 2, "bond_lengths_ang": {"Mo": "2.64 to 3.16", "species C": [2.45]}, "height_over_the_clean_face's_outermost_heavy_atom_ang": 0.0, "binding_energy_eV": {"r²SCAN": 227.68, "RPBE": 227.67, "PBEsol": 227.67}, "shifts": [{"from": "the substrate's own line", "eV": {"r²SCAN": -0.22, "RPBE": -0.23, "PBEsol": -0.22}, "initial-state_part_in_r²SCAN_eV": -0.11, "final-state_part_in_r²SCAN_eV": -0.11}], "in_r²SCAN": {"bader_charge_without_and_with_the_hole_e": [0.1, -0.35], "range_of_the_like_atoms'_initial-state_shifts_from_this_one_eV": [0.0, 0.17], "correction_for_the_hole's_images_already_included_eV": 0.0}}], "agreement_of_the_functionals": {"shifts_whose_sign_they_agree_on": 7, "shifts_whose_sign_they_disagree_on": 0, "other_shifts_within_0.1_eV_of_zero_in_one_or_more": 1, "their_mean_span": "0.14 eV, or 12% of the shifts' mean size"}, "clean_face's_top_atoms'_binding_energies_in_r²SCAN_eV": ["Mo bonded to 10 Mo, 0.0 Å deep: 227.71", "Mo bonded to 14 Mo, 2.1 Å deep: 228.03"], "structure": {"about": "In Å, with z along the outward normal. The atoms with lines are numbered, and the rest of the species and the slab's nearest atoms follow.", "cell_ang": [[10.891, 0.0, 0.0], [-3.63, 10.268, 0.0], [0.0, 0.0, 20.0]], "atoms": ["N1 0.00 0.00 0.00", "C2 -1.24 -0.64 -0.21", "C3 -1.43 -2.04 0.12", "C4 -0.26 -2.86 0.10", "C5 1.12 -0.81 0.06", "Mo6 -1.49 -2.36 -2.06", "Mo7 0.32 0.21 -2.04", "Mo8 -2.47 0.23 -2.14", "C 1.05 -2.24 0.18", "H -0.34 -3.89 0.46", "H -2.34 -2.37 0.61", "H -2.09 0.03 0.05", "H 2.02 -0.30 0.40", "H 1.85 -2.76 0.69", "Mo 1.26 -2.40 -2.01", "Mo -3.31 -1.09 -4.27", "Mo -5.12 0.20 -2.14", "Mo -1.49 1.48 -4.27", "Mo -3.32 2.76 -2.14", "Mo 3.05 0.19 -2.15", "Mo -0.59 -1.08 -4.29", "Mo -0.60 2.78 -2.15", "Mo -0.58 -4.95 -2.15", "Mo 1.23 1.50 -4.30", "Mo -2.42 -3.66 -4.29", "Mo -4.24 -2.37 -2.15", "Mo -4.23 1.49 -4.29", "Mo 0.29 -3.65 -4.28", "Mo 2.12 -1.07 -4.28", "Mo 2.13 2.78 -2.16", "Mo -3.32 -4.93 -2.16", "Mo -6.92 -2.37 -2.16"]}, "run_times": ["the ground state of a slab in VASP, in PBEsol and then RPBE and then r²SCAN (75 atoms): 1,737 s on 16 vCPUs (Intel Xeon).", "a core hole of a slab in VASP, in PBEsol and then RPBE and then r²SCAN, 8 runs (75 atoms): 1,745 to 4,099 s each on 16 vCPUs (AMD EPYC, Intel Xeon)."]}